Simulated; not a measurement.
{"formula": "Ba2Pd2As", "space_group": "C2/m", "property": "plasma frequency and Fermi velocity", "method": {"name": "r²SCAN+rVV10", "program": "The DFT code and BoltzTraP2 26.3.1", "known_error": "In our tests on 28 metals, its plasma frequencies missed the measured ones by 13% in the median and were mostly too high, most of all in the magnets Fe and FeSn, at 1.7 and 2.6 times the measured."}, "notes": ["BoltzTraP2 interpolated the bands from 1675 irreducible k-points. The sums over the Fermi surface are at 300 K, without spin–orbit coupling. The plasma frequency is Drude's, unscreened. All electrons are taken to have one mean free path λ, which isn't calculated. Correlations that make electrons heavier are left out."], "values": {"plasma_frequency_eV": 1.98, "rms_fermi_velocity_1e5_m_per_s": 3.14, "resistivity_times_mean_free_path_1e-16_ohm_m2": 42.8, "lowest_plasma_frequency_eV": 0.82, "highest_plasma_frequency_eV": 2.63, "resistivity_times_mean_free_path_along_best_axis_1e-16_ohm_m2": 27.0, "resistivity_times_mean_free_path_along_worst_axis_1e-16_ohm_m2": 180}, "structure": {"cell": {"a": 11.519, "b": 4.547, "c": 11.794, "beta": 113.77}, "sites": [["Ba", "4i", 0.1014, 0, 0.3926], ["Ba", "4i", 0.2953, 0, 0.865], ["Pd", "4i", 0.0337, 0, 0.9017], ["Pd", "4i", 0.4114, 0, 0.3802], ["As", "4i", 0.4377, 0, 0.1751]], "relaxed_in": "r²SCAN+rVV10", "starting_structure": "a calculated one from the Alexandria database"}, "ground_state": {"method": "r²SCAN+rVV10", "program": "dft", "energy_above_hull_meV_per_atom": 144, "magnetic_order": "none"}, "notes_on_the_results": {"notes": ["The plasma frequency is 2.63 eV along b, 2.04 at 7° from c and 0.82 at 7° from the normal to the bc plane, with a root mean square of 1.98. On their own k-mesh, these sums have 0.43 states per eV and atom at the Fermi level.", "The resistivity times λ is 27.0 × 10⁻¹⁶ Ω m² along b, 36.3 at 7° from c and 180 at 7° from the normal to the bc plane, with a harmonic mean of 42.8."]}, "run_times": {"this_property": ["r²SCAN+rVV10 single point with band energies, 8 runs (10 atoms, 180 k-points): from 13 s (bands at 82 k-points) to 41 s (bands at 838 k-points) on 16 vCPUs, summing to 3.3 min.", "BoltzTraP2, band interpolation and Boltzmann transport, 4 runs (10 atoms, 5 bands): from 2 s (82 irreducible k-points) to 13 s (1,675 irreducible k-points) on 4 vCPUs (AMD EPYC), summing to 21 s.", "Together these used 54 vCPU-minutes."]}}